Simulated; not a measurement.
{"formula": "AgHg2InSe4", "space_group": "Cm", "property": "Seebeck coefficient against doping and temperature", "of": {"carriers": "holes"}, "method": {"name": "Boltzmann equation at a constant relaxation time, on r²SCAN's bands with spin–orbit coupling and without rVV10", "program": "The DFT code and BoltzTraP2 26.3.1", "known_error": "In our tests on six undoped semimetals at 300 K, it had the wrong sign in four, and missed the measured coefficients by 9 to 177 μV/K. In later tests with the DFT code on ScAs and WSi₂, whose bands overlap by over 1 eV, it had the right signs, and missed their small coefficients by up to 7 μV/K. In our tests on 18 doped crystals with gaps under 1 eV in r²SCAN, it missed 76 measured coefficients by 24 μV/K in the median, and nine in ten by under 100."}, "notes": ["BoltzTraP2 interpolated the bands from 328 k-points that symmetry leaves distinct, and misses further points near the edges by about 1 meV.", "The undoped values hang on the gap, and the coefficient above all on the assumption that electrons and holes have the same relaxation time.", "Each mass is that of one parabolic band with as many holes and the same conductivity or Seebeck coefficient. Those are of the holes alone, and count the undoped crystal's own among them.", "While one sign of carrier conducts, the coefficient depends on how the relaxation time changes with energy, and not on its length. The second set of values has scattering in proportion to the density of states, which in doped crystals missed measurements by more, nearly always falling short, and sometimes had the wrong sign.", "The highest power factor is sought among the dopings of 10¹⁷ to 10²¹ per cm³ that give the coefficient the carriers' own sign, and leave the Fermi level within 0.5 eV of the gap.", "Doping only moves the Fermi level in the static crystal's bands, which is crude at 10²¹ per cm³. Phonon drag and polarons are left out, and whether the crystal can be so doped or so heated isn't calculated.", "The remaining notes are on the crystal's structure and ground state.", "r²SCAN+rVV10 puts Cu's and Ag's filled d levels too high, so such a compound's gap is typically 0.6 to 1.1 eV too narrow, and can close."], "caution": "Some of these results are doubtful; see the notes after them.", "values": {"net_doping_per_cm3": [1e+18, 1e+19, 1e+20, 1e+21], "seebeck_coefficient_microvolt_per_K": {"300 K": [-16, 110, 114, 34], "600 K": [-32, 8, 154, 63], "900 K": [-40, -22, 119, 92]}, "seebeck_coefficient_with_scattering_by_density_of_states_microvolt_per_K": {"300 K": [-119, -148, -6, 30], "600 K": [-79, -95, -135, 27], "900 K": [-64, -72, -120, -15]}, "seebeck_coefficient_by_axis_microvolt_per_K": {"best conducting": {"300 K": [26, 142, 119, 38], "600 K": [30, 78, 179, 65], "900 K": [31, 56, 174, 89]}, "second": {"300 K": [-88, 32, 108, -12], "600 K": [-101, -88, 96, 31], "900 K": [-107, -106, -5, 93]}, "third": {"300 K": [-71, 48, 85, 13], "600 K": [-94, -77, 57, 78], "900 K": [-102, -98, -24, 125]}}, "conductivity_over_relaxation_time_1e18_per_ohm_m_s": {"300 K": [1.0, 1.1, 5.1, 26], "600 K": [2.6, 2.5, 4.5, 24], "900 K": [4.5, 4.3, 4.9, 23]}, "conductivity_over_relaxation_time_by_axis_1e18_per_ohm_m_s": {"best conducting": {"300 K": [1.9, 2.3, 11, 68], "600 K": [4.1, 4.2, 10, 64], "900 K": [6.4, 6.4, 10, 58]}, "second": {"300 K": [0.67, 0.55, 2.1, 5.7], "600 K": [2.1, 1.7, 1.8, 5.6], "900 K": [3.7, 3.4, 2.3, 5.7]}, "third": {"300 K": [0.57, 0.51, 1.7, 2.9], "600 K": [1.8, 1.5, 1.4, 3.7], "900 K": [3.2, 2.9, 2.0, 4.5]}}, "undoped_seebeck_coefficient_microvolt_per_K": {"300 K": -31, "600 K": -36, "900 K": -42}, "undoped_seebeck_coefficient_with_scattering_by_density_of_states_microvolt_per_K": {"300 K": -112, "600 K": -77, "900 K": -63}, "undoped_seebeck_coefficient_by_axis_microvolt_per_K": {"best conducting": {"300 K": 10, "600 K": 25, "900 K": 28}, "second": {"300 K": -95, "600 K": -102, "900 K": -107}, "third": {"300 K": -81, "600 K": -95, "900 K": -102}}, "undoped_conductivity_over_relaxation_time_1e18_per_ohm_m_s": {"300 K": 1.1, "600 K": 2.7, "900 K": 4.5}, "undoped_conductivity_over_relaxation_time_by_axis_1e18_per_ohm_m_s": {"best conducting": {"300 K": 1.9, "600 K": 4.1, "900 K": 6.4}, "second": {"300 K": 0.73, "600 K": 2.1, "900 K": 3.8}, "third": {"300 K": 0.61, "600 K": 1.8, "900 K": 3.3}}, "undoped_carriers_of_each_sign_per_cm3": {"300 K": 3.4e+18, "600 K": 1.1e+19, "900 K": 2.2e+19}, "fermi_level_below_the_valence_band_top_eV": {"300 K": [-0.04, -0.01, 0.07, 0.25], "600 K": [-0.1, -0.08, 0.03, 0.24], "900 K": [-0.16, -0.14, -0.03, 0.23]}, "conductivity_mass_in_electron_masses": {"300 K": [0.41, 0.42, 0.56, 1.1], "600 K": [0.63, 0.64, 0.71, 1.2], "900 K": [0.82, 0.82, 0.87, 1.2]}, "seebeck_mass_in_electron_masses": {"300 K": [0.84, 0.85, 0.93, 1.1], "600 K": [0.99, 1.0, 1.0, 1.1], "900 K": [1.1, 1.1, 1.1, 1.1]}, "highest_power_factor_over_relaxation_time_1e10_W_per_m_K2_s": {"300 K": 6.6, "600 K": 15, "900 K": 22}, "doping_at_that_power_factor_per_cm3": {"300 K": 9e+19, "600 K": 3e+20, "900 K": 5e+20}, "seebeck_coefficient_at_that_power_factor_microvolt_per_K": {"300 K": 119, "600 K": 122, "900 K": 125}, "gap_of_these_bands_eV": 0.01}, "structure": {"cell": {"a": 15.786, "b": 4.29, "c": 7.438, "beta": 116.58}, "sites": [["Ag", "2a", 0, 0, 0], ["Hg", "2a", 0.2285, 0, 0.8406], ["Hg", "2a", 0.7594, 0, 0.4211], ["In", "2a", 0.4927, 0, 0.4447], ["Se", "2a", 0.0417, 0, 0.6841], ["Se", "2a", 0.3079, 0, 0.2674], ["Se", "2a", 0.57, 0, 0.2079], ["Se", "2a", 0.8151, 0, 0.8065]], "relaxed_in": "r²SCAN+rVV10", "starting_structure": "a calculated one, made by putting other elements into a structure from the Materials Project or the Crystallography Open Database and relaxing it with the learned potential PET-OMat"}, "ground_state": {"method": "r²SCAN+rVV10", "program": "dft", "energy_above_hull_meV_per_atom": 29, "magnetic_order": "none"}, "notes_on_the_results": {"notes": ["The undoped crystal's own electrons and holes change the coefficient by 10 μV/K or more up to 10¹⁹ per cm³ at 300 K, up to 10²⁰ at 600 K and up to 10²⁰ at 900 K, and the second set's often at heavier doping and lower temperature too. Those values, of which some even have their sign reversed, hang on the gap, and on giving electrons and holes the same relaxation time. r²SCAN usually makes a gap too narrow. HSE06 gives these bands a gap of 0.23 eV.", "The bands have next to no gap or overlap, against a gap or overlap of under 0.05 eV without spin–orbit coupling. A narrow gap or an overlap can change much with the method, and these results with it.", "Within 0.3 eV of their top, the valence bands have maxima at a point near k = (0.15, 0, 0) (one valley) and at a point near k = (0, 0, 0.03) (2 valleys, in one spin–orbit branch, 0.27 eV lower). Here k is in the reciprocal axes of the conventional cell. Valleys with a barrier of under 15 meV between them count as one. Where the coupling parts the spins, a valley that is named for a point may lie beside it.", "If the real crystal has a gap, even HSE06 may leave it too narrow or closed, since the structure was relaxed without one, which can move the bonds that set it.", "The values without an axis are for grains of all orientations side by side. In so low a symmetry the axes are the conductivity's principal ones, which are found anew at each doping and temperature. It can conduct under 5% as well along the third as it does at best, so the coefficient there is of little use, and a few carriers of the other sign can set it."]}, "run_times": {"this_property": ["r²SCAN single point, 2 runs (8 atoms): 12 s (48 k-points) and 27 s (200 k-points) on 4 vCPUs (AMD EPYC).", "r²SCAN single point (8 atoms, 432 k-points): 18 s on 16 vCPUs (AMD EPYC).", "r²SCAN single point with band energies (8 atoms, 192 k-points, bands at 283 k-points): 22 s on 16 vCPUs (AMD EPYC).", "r²SCAN single point with band energies, 2 runs (8 atoms, 192 k-points): 32 s (bands at 16 k-points) and 34 s (bands at 22 k-points) on 4 vCPUs (AMD EPYC).", "r²SCAN+SOC single point with band energies, 4 runs (8 atoms, 240 k-points): from 50 s (bands at 70 k-points) to 82 s (bands at 117 k-points) on 16 vCPUs (AMD EPYC), summing to 4.0 min.", "BoltzTraP2, band interpolation and Boltzmann transport (8 atoms, 14 bands, 328 irreducible k-points): 27 s on 4 vCPUs (AMD EPYC).", "BoltzTraP2, band interpolation and search for valleys (8 atoms, 14 bands, 328 irreducible k-points): 15 s on 4 vCPUs (AMD EPYC).", "Together these used 85 vCPU-minutes."]}}